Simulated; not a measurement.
{"formula": "Yb3Cu3(TeO3)4Cl6", "space_group": "P2/c", "property": "a calculation that gave no result", "of": {"calculation": "relaxation and ground state"}, "method": {"name": "r²SCAN+U+rVV10 (U = 3 eV on Cu)", "program": "dft"}, "structure": {"cell": {"a": 13.912, "b": 5.634, "c": 16.549, "beta": 125.29}, "sites": [["Yb", "2e", 0, 0.1593, 0.25], ["Yb", "4g", 0.0139, 0.3136, 0.5931], ["Cu", "2f", 0.5, 0.687, 0.25], ["Cu", "4g", 0.2435, 0.1348, 0.5063], ["Te", "4g", 0.2073, 0.1539, 0.1641], ["Te", "4g", 0.2072, 0.3817, 0.8724], ["Cl", "4g", 0.3584, 0.1944, 0.4567], ["Cl", "4g", 0.3694, 0.1486, 0.1026], ["Cl", "4g", 0.3706, 0.3287, 0.7765], ["O", "4g", 0.1065, 0.3839, 0.0735], ["O", "4g", 0.108, 0.4903, 0.2453], ["O", "4g", 0.11, 0.0062, 0.1936], ["O", "4g", 0.1117, 0.14, 0.871], ["O", "4g", 0.1468, 0.3916, 0.4249], ["O", "4g", 0.1544, 0.0825, 0.558]], "relaxed_in": null, "starting_structure": "a calculated one from the Materials Project"}, "notes_on_the_results": {"notes": ["It was stopped before it finished."]}, "run_times": {"relaxation_and_ground_state": ["The learned potential PET-MAD, first guess at the structure, which DFT may not use (56 atoms): 23 s on 4 vCPUs (Intel Xeon).", "r²SCAN+U+rVV10 single point, with its SCF unconverged, 26 runs (spin-polarised): from 6.0 min (56 atoms, 12 k-points) to 75 min (56 atoms, 64 k-points) on 16 vCPUs, summing to 9.9 h.", "r²SCAN+U+rVV10 single point, with its SCF unconverged (56 atoms, 100 k-points, spin-polarised): 24 min on 32 vCPUs (Intel Xeon).", "r²SCAN+U+rVV10 single point, 48 runs: from 2.7 min (56 atoms, 16 k-points, light settings) to 72 min (112 atoms, 10 k-points, spin-polarised, light settings) on 16 vCPUs, summing to 16 h.", "r²SCAN+U+rVV10 single point, 16 runs (spin-polarised): from 3.8 min (56 atoms, 16 k-points, light settings) to 3.4 h (112 atoms, 8 k-points, light settings) on 32 vCPUs, summing to 13 h.", "r²SCAN+U+rVV10 search for the lowest filling of the orbitals, 2 runs (56 atoms, 4 k-points, spin-polarised, light settings): 16 to 63 min each on 16 vCPUs (AMD EPYC).", "r²SCAN+U+rVV10 relaxation, with its SCF unconverged, 4 runs (56 atoms, spin-polarised): from 7.7 min (12 k-points) to 20 min (48 k-points) on 16 vCPUs, summing to 54 min.", "r²SCAN+U+rVV10 relaxation, 3 runs (56 atoms, spin-polarised): from 27 min (12 k-points, 2 steps) to 76 min (48 k-points, 9 steps) on 32 vCPUs (AMD EPYC), summing to 2.6 h.", "r²SCAN+U+rVV10 relaxation, 2 runs (56 atoms, spin-polarised): 52 min (24 k-points, 18 steps) and 2.7 h (48 k-points, 12 steps) on 16 vCPUs.", "r²SCAN+U+rVV10 relaxation, out of memory (56 atoms, 48 k-points, spin-polarised): 10 s on 32 vCPUs (Intel Xeon).", "Together these used 1003 vCPU-hours."]}}